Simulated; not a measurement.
{"material": "amorphous SiO₂/largely crystalline HfO₂ with an oxide layer of 50% Lu and 50% Sc", "family": "dipole layers between amorphous silica and largely crystalline hafnia", "design": {"dopant": "Sc", "codopant": "Lu", "share": 50}, "added_cations_1e14_per_cm2": {"Lu": 3.63, "Sc": 3.63}, "method": "Learned potentials made this structure. NEP89 quenched the two films, and PET-MAD relaxed them, and then, with every mass set to 25 u, melted the middle of the stack at 5000 K, held it at 3200 K for 4.5 ps, cooled it to 1400 K in 9 ps and then to 100 K, and relaxed it. r²SCAN at 500 eV (PAW, Γ point, dipole correction) then relaxed it for up to 12 steps, towards 0.12 eV/Å. Atoms tagged 0 stayed where the potentials put them, and those tagged 2 moved as one body. The undoped stacks' and crystalline oxides' values were calculated beforehand in the DFT code, with the same PAW files. A threshold shift is the vacuum step of a blank, which is the same stack with a layer of HfO₂, less this stack's.", "check_against_measurements": "This method missed its check: for six elements, differences between mean shifts were 0.32 V off, where 0.25 was allowed and predicting no change gives 0.44. That supports a large change's direction, and not its size. The other quantities are unchecked. No measured shift was compared for Lu. Measured with Sc alone, in other stacks: −0.05 V for a whole film of its oxide, with fixed charge taken out (Adachi et al., ECS Transactions 11(4), 157, 2007).", "limits": "There is no silicon channel, gate metal or fixed charge, and the layer was put at the interface by hand. The potentials have no explicit long-range electrostatics. PET-MAD's energies favour large dipoles more than r²SCAN's do, so it probably exaggerates differences between layers. The slab's free faces can set its gap. The melt's height is fixed by an assumed volume for each oxide, which the added thickness mostly repeats.", "note": "This is one small glass. Its step scatters from glass to glass by 0.6 to 1.2 V, depending on the layer, so only the mean of many is a prediction. A state's shares are as the DFT code divides it among the atoms, and another division would give other shares.", "zero_of_the_shifts": "The blank only adds HfO₂ to HfO₂, which should shift nothing, yet its vacuum step lies 0.26 ± 0.05 V from that of the stack with no layer, for an unknown cause. So the zero of these shifts is unsure by about that much, and those from the blank were mostly more negative than the measured ones. This layer's mean shift is negative from the blank and positive from the stack with no layer, so the calculation doesn't show which way it moves a threshold.", "threshold_shift_of_all_cells_V": {"mean": -0.151, "standard_error": 0.079, "cells": 128, "mean_from_the_stack_with_no_layer": 0.113}, "r2SCAN": {"vacuum_step_hafnia_less_silica_eV": -1.436, "slab_gap_eV": 4.248, "highest_filled_state_shares": {"Si": 0.0, "O": 0.94, "Hf": 0.04, "Lu": 0.0, "Sc": 0.01}, "lowest_empty_state_shares": {"Si": 0.01, "O": 0.3, "Hf": 0.18, "Lu": 0.04, "Sc": 0.46}, "threshold_shift_V": -0.19, "largest_force_left_eV_per_angstrom": 0.044, "dopants": {"Lu": {"effective_coordination_number": 4.41, "oxygen_bond_angstrom": 2.156, "share_of_its_oxygens_on_Si": 0.47, "share_of_its_oxygens_on_Hf": 0.53}, "Sc": {"effective_coordination_number": 4.92, "oxygen_bond_angstrom": 2.093, "share_of_its_oxygens_on_Si": 0.31, "share_of_its_oxygens_on_Hf": 0.69}}, "Si_O_Si_bridges": 42, "oxygens_on_one_Si": 12, "O_O_bonds": 0}, "structure_from_the_learned_potentials": {"cell_angstrom": [10.5, 10.5, 29.0], "elements": "Si Si O O Si O O Si O Si Si Si O O O O Si Si O O O O Si O O O O O Si O Si O O O O O Si O Si O Si O O O O O O O O O Si O Si Si Si Si O Si O O O O O Si Si O O O O O O Si O O O O O O Hf O O O O O Hf O O Hf O Hf O O Hf O O O Hf Hf O Hf Hf O O Hf O O O O Hf Hf O Hf Hf Hf O O O O Hf O O O O O O O Hf O Hf Hf O O Hf O O O O Hf Hf Hf O Hf O O Lu Lu O Sc O Sc Sc O O Lu O O O O Lu Sc O O O O", "tags": "10011110111001011101001010100101101010011100011111101000111000010011101011221221211222222111112112122221121222212121111222111111212221212121112211111111111111111111", "positions_angstrom": [[6.499, 9.705, 15.328], [10.06, 7.42, 6.354], [2.42, 7.739, 7.492], [3.305, 8.072, 9.829], [9.117, 9.255, 13.819], [0.647, 3.35, 9.588], [6.305, 5.697, 10.149], [6.4, 3.985, 6.9], [7.718, 9.464, 9.261], [0.974, 2.56, 10.973], [8.427, 2.35, 11.437], [7.18, 6.887, 6.048], [9.618, 8.591, 7.406], [2.067, 3.397, 11.845], [2.889, 2.609, 8.416], [0.631, 9.543, 9.928], [10.083, 6.222, 10.726], [7.622, 4.835, 9.632], [6.654, 5.325, 5.958], [1.2, 6.219, 10.375], [2.307, 5.9, 5.697], [6.117, 7.909, 5.317], [4.97, 5.263, 11.046], [0.992, 3.598, 6.89], [4.23, 4.202, 10.041], [8.722, 7.001, 5.488], [9.667, 7.761, 10.935], [6.251, 1.048, 8.464], [8.091, 9.01, 7.77], [5.482, 4.726, 12.461], [3.432, 8.661, 8.342], [1.767, 1.158, 10.644], [1.755, 2.14, 14.042], [0.709, 1.144, 8.338], [5.958, 0.119, 10.956], [4.889, 4.062, 7.47], [9.973, 6.181, 13.705], [2.571, 5.163, 8.171], [4.986, 8.916, 5.942], [1.019, 5.844, 14.072], [1.565, 0.189, 9.307], [9.318, 7.636, 13.843], [0.806, 8.001, 5.45], [0.138, 6.085, 7.115], [6.625, 2.439, 6.319], [4.322, 2.158, 13.201], [7.575, 1.984, 12.745], [9.271, 5.125, 14.722], [9.815, 5.545, 12.197], [9.046, 5.64, 9.641], [2.469, 7.152, 10.888], [2.778, 10.134, 8.335], [0.23, 8.892, 11.352], [1.266, 2.675, 8.225], [3.678, 4.028, 8.536], [6.469, 0.862, 6.839], [3.724, 6.295, 11.468], [2.893, 2.91, 13.151], [7.843, 3.684, 10.739], [7.447, 4.266, 8.1], [7.717, 10.283, 6.783], [4.834, 8.659, 7.548], [3.55, 8.438, 5.255], [6.999, 0.342, 9.76], [1.484, 5.181, 6.945], [7.299, 7.582, 7.533], [10.064, 2.495, 11.818], [8.28, 1.216, 10.283], [9.918, 9.767, 12.464], [5.354, 0.035, 5.914], [3.228, 9.934, 17.912], [2.321, 7.546, 5.878], [5.935, 9.406, 18.75], [2.553, 4.353, 20.083], [3.742, 4.34, 23.694], [6.187, 7.835, 23.741], [3.166, 4.188, 14.144], [6.507, 6.083, 21.929], [7.624, 0.835, 22.209], [6.824, 4.438, 15.61], [3.786, 6.08, 21.733], [9.517, 2.724, 15.477], [8.013, 2.534, 17.822], [9.04, 9.582, 21.732], [7.624, 4.334, 22.215], [8.994, 7.835, 23.69], [3.74, 0.836, 23.684], [2.375, 7.832, 22.211], [6.182, 0.83, 23.734], [5.541, 4.974, 17.167], [4.9, 4.339, 19.042], [4.741, 3.245, 16.39], [9.565, 9.206, 19.588], [9.058, 7.613, 17.848], [8.988, 0.837, 23.686], [5.108, 1.208, 19.255], [9.049, 5.912, 19.51], [10.288, 6.083, 23.318], [1.908, 7.734, 16.035], [2.375, 4.334, 22.215], [5.04, 9.581, 23.313], [6.506, 2.585, 21.927], [1.26, 9.584, 21.931], [3.939, 2.727, 19.676], [2.716, 0.795, 20.113], [6.186, 4.33, 23.745], [1.633, 0.699, 16.366], [9.034, 2.588, 21.733], [5.037, 6.081, 23.321], [2.372, 0.835, 22.214], [3.785, 2.591, 21.734], [8.577, 4.266, 16.459], [7.627, 7.832, 22.215], [1.189, 4.156, 18.35], [1.256, 6.082, 21.924], [0.555, 9.416, 18.126], [2.279, 5.919, 18.006], [7.869, 7.748, 20.039], [9.178, 2.536, 19.662], [8.992, 4.34, 23.691], [3.788, 9.58, 21.728], [1.255, 2.583, 21.924], [3.096, 7.962, 20.016], [5.141, 6.791, 18.302], [10.362, 0.652, 19.871], [10.062, 5.28, 17.609], [1.432, 0.7, 18.49], [7.71, 1.096, 20.101], [10.287, 9.582, 23.32], [3.668, 6.116, 19.508], [0.937, 7.831, 23.741], [0.931, 0.835, 23.742], [5.037, 2.583, 23.32], [2.618, 2.561, 18.168], [0.935, 4.331, 23.741], [7.923, 4.266, 20.13], [3.744, 7.834, 23.683], [4.152, 9.716, 19.616], [10.286, 2.584, 23.318], [7.04, 7.807, 18.014], [10.399, 4.254, 19.866], [6.846, 0.808, 18.297], [6.511, 9.582, 21.921], [9.034, 6.085, 21.732], [2.901, 9.541, 15.913], [9.435, 0.852, 16.474], [4.965, 10.021, 14.816], [0.372, 3.657, 14.419], [8.415, 10.049, 18.114], [2.486, 5.857, 15.515], [0.582, 7.429, 17.69], [7.438, 5.636, 17.827], [0.098, 2.315, 18.051], [5.929, 0.751, 12.877], [4.504, 5.826, 15.647], [1.65, 8.202, 11.902], [1.474, 4.076, 16.161], [0.094, 7.373, 19.739], [2.859, 2.48, 15.982], [5.221, 4.268, 14.321], [7.048, 0.51, 16.164], [7.446, 9.639, 13.897], [9.774, 9.907, 15.093], [6.644, 8.339, 16.144]]}, "structure_after_r2SCAN": {"cell_angstrom": [10.5, 10.5, 29.0], "elements": "Si Si O O Si O O Si O Si Si Si O O O O Si Si O O O O Si O O O O O Si O Si O O O O O Si O Si O Si O O O O O O O O O Si O Si Si Si Si O Si O O O O O Si Si O O O O O O Si O O O O O O Hf O O O O O Hf O O Hf O Hf O O Hf O O O Hf Hf O Hf Hf O O Hf O O O O Hf Hf O Hf Hf Hf O O O O Hf O O O O O O O Hf O Hf Hf O O Hf O O O O Hf Hf Hf O Hf O O Lu Lu O Sc O Sc Sc O O Lu O O O O Lu Sc O O O O", "tags": "10011110111001011101001010100101101010011100011111101000111000010011101011221221211222222111112112122221121222212121111222111111212221212121112211111111111111111111", "positions_angstrom": [[6.79, 9.435, 15.282], [10.06, 7.42, 6.354], [2.42, 7.739, 7.492], [3.384, 8.039, 9.81], [9.357, 9.041, 13.783], [0.677, 3.334, 9.613], [6.375, 5.686, 10.12], [6.4, 3.985, 6.9], [7.752, 9.461, 9.26], [1.016, 2.517, 10.98], [8.472, 2.329, 11.438], [7.18, 6.887, 6.048], [9.618, 8.591, 7.406], [2.143, 3.31, 11.857], [2.889, 2.609, 8.416], [0.673, 9.486, 9.887], [10.197, 6.129, 10.677], [7.686, 4.816, 9.623], [6.654, 5.325, 5.958], [1.311, 6.166, 10.317], [2.307, 5.9, 5.697], [6.117, 7.909, 5.317], [5.056, 5.229, 11.017], [0.992, 3.598, 6.89], [4.267, 4.189, 10.025], [8.722, 7.001, 5.488], [9.766, 7.661, 10.914], [6.251, 1.048, 8.464], [8.091, 9.01, 7.77], [5.606, 4.642, 12.388], [3.432, 8.661, 8.342], [1.791, 1.115, 10.631], [2.006, 1.902, 13.942], [0.709, 1.144, 8.338], [5.999, 0.05, 10.93], [4.889, 4.062, 7.47], [10.236, 5.964, 13.646], [2.571, 5.163, 8.171], [4.986, 8.916, 5.942], [1.28, 5.59, 13.985], [1.564, 0.174, 9.291], [9.601, 7.43, 13.789], [0.806, 8.001, 5.45], [0.138, 6.085, 7.115], [6.625, 2.439, 6.319], [4.514, 1.953, 13.048], [7.62, 1.953, 12.747], [9.551, 4.904, 14.676], [10.004, 5.394, 12.127], [9.128, 5.584, 9.602], [2.57, 7.09, 10.853], [2.778, 10.134, 8.335], [0.329, 8.799, 11.302], [1.266, 2.675, 8.225], [3.678, 4.028, 8.536], [6.469, 0.862, 6.839], [3.834, 6.272, 11.457], [3.1, 2.725, 13.045], [7.918, 3.671, 10.738], [7.447, 4.266, 8.1], [7.717, 10.283, 6.783], [4.834, 8.659, 7.548], [3.55, 8.438, 5.255], [7.026, 0.336, 9.743], [1.484, 5.181, 6.945], [7.299, 7.582, 7.533], [10.114, 2.434, 11.831], [8.304, 1.208, 10.274], [10.057, 9.665, 12.434], [5.354, 0.035, 5.914], [3.6, 9.582, 17.826], [2.321, 7.546, 5.878], [6.33, 9.06, 18.71], [2.948, 4.002, 19.992], [4.171, 3.991, 23.605], [6.616, 7.486, 23.653], [3.44, 3.965, 14.051], [6.936, 5.734, 21.841], [8.053, 0.486, 22.12], [7.143, 4.11, 15.507], [4.215, 5.73, 21.644], [9.844, 2.462, 15.392], [8.395, 2.2, 17.748], [9.47, 9.233, 21.644], [8.053, 3.985, 22.127], [9.424, 7.486, 23.601], [4.17, 0.486, 23.596], [2.804, 7.483, 22.122], [6.611, 0.481, 23.646], [5.869, 4.66, 17.044], [5.256, 3.984, 18.902], [5.033, 2.967, 16.208], [9.949, 8.883, 19.492], [9.425, 7.279, 17.744], [9.417, 0.488, 23.597], [5.486, 0.869, 19.152], [9.438, 5.578, 19.433], [10.718, 5.733, 23.23], [2.238, 7.409, 15.952], [2.804, 3.985, 22.127], [5.469, 9.231, 23.224], [6.935, 2.236, 21.838], [1.69, 9.234, 21.842], [4.311, 2.383, 19.576], [3.117, 0.453, 20.023], [6.615, 3.981, 23.656], [1.968, 0.37, 16.276], [9.463, 2.239, 21.644], [5.466, 5.732, 23.232], [2.801, 0.486, 22.125], [4.214, 2.242, 21.646], [8.889, 3.985, 16.382], [8.056, 7.483, 22.126], [1.563, 3.821, 18.256], [1.685, 5.733, 21.835], [0.941, 9.072, 18.046], [2.646, 5.585, 17.913], [8.261, 7.406, 19.946], [9.568, 2.213, 19.573], [9.422, 3.991, 23.602], [4.217, 9.231, 21.64], [1.684, 2.234, 21.835], [3.477, 7.615, 19.934], [5.504, 6.463, 18.22], [10.776, 0.313, 19.792], [10.411, 4.935, 17.554], [1.819, 0.354, 18.416], [8.129, 0.74, 20.024], [10.716, 9.233, 23.231], [4.039, 5.777, 19.412], [1.366, 7.481, 23.652], [1.36, 0.486, 23.654], [5.466, 2.234, 23.231], [2.998, 2.215, 18.059], [1.364, 3.982, 23.652], [8.318, 3.922, 20.03], [4.173, 7.484, 23.595], [4.534, 9.373, 19.524], [10.715, 2.234, 23.229], [7.412, 7.471, 17.928], [10.802, 3.913, 19.791], [7.233, 0.46, 18.243], [6.94, 9.232, 21.833], [9.463, 5.736, 21.644], [3.223, 9.214, 15.828], [9.816, 0.608, 16.434], [5.252, 9.756, 14.768], [0.646, 3.428, 14.315], [8.807, 9.72, 18.017], [2.812, 5.543, 15.417], [0.938, 7.093, 17.597], [7.78, 5.319, 17.716], [0.486, 1.976, 17.97], [6.106, 0.536, 12.883], [4.835, 5.544, 15.553], [1.751, 8.137, 11.856], [1.798, 3.784, 16.07], [0.47, 7.036, 19.645], [3.154, 2.165, 15.856], [5.523, 4.0, 14.21], [7.332, 0.224, 16.126], [7.701, 9.406, 13.843], [10.048, 9.652, 15.052], [6.959, 8.06, 16.075]]}, "run_times": ["melt and quench of 2 cells with the learned potential PET-MAD, 64 runs (164 atoms): 2,068 to 5,318 s each on 4 vCPUs (AMD EPYC, Intel Xeon).", "r²SCAN relaxation, 128 runs (164 atoms): 130 to 958 s each on 16 vCPUs (AMD EPYC, Intel Xeon).", "HSE06 single point, 4 runs (164 atoms): 495 to 709 s each on 16 vCPUs (AMD EPYC)."]}